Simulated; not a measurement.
{"formula": "HfZr3As2P2", "space_group": "P3m1", "property": "plasma frequency and Fermi velocity", "method": {"name": "r²SCAN", "program": "The DFT code and BoltzTraP2 26.3.1", "known_error": "In our tests on 28 metals, its plasma frequencies missed the measured ones by 13% in the median and were mostly too high, most of all in the magnets Fe and FeSn, at 1.7 and 2.6 times the measured."}, "notes": ["BoltzTraP2 interpolated the bands from 3328 irreducible k-points. The sums over the Fermi surface are at 300 K, without spin–orbit coupling. The plasma frequency is Drude's, unscreened. All electrons are taken to have one mean free path λ, which isn't calculated. Correlations that make electrons heavier are left out."], "structure": {"cell": {"a": 3.747, "c": 12.681}, "sites": [["Hf", "1a", 0, 0, 0], ["Zr", "1a", 0, 0, 0.2749], ["Zr", "1b", "1/3", "2/3", 0.4994], ["Zr", "1b", "1/3", "2/3", 0.777], ["As", "1a", 0, 0, 0.6385], ["As", "1b", "1/3", "2/3", 0.1352], ["P", "1c", "2/3", "1/3", 0.3871], ["P", "1c", "2/3", "1/3", 0.8908]], "relaxed_in": "r²SCAN", "starting_structure": "a calculated one from the Open Quantum Materials Database"}, "values": {"plasma_frequency_eV": 3.0, "rms_fermi_velocity_1e5_m_per_s": 5.07, "resistivity_times_mean_free_path_1e-16_ohm_m2": 30.1, "lowest_plasma_frequency_eV": 2.32, "highest_plasma_frequency_eV": 3.29, "resistivity_times_mean_free_path_along_best_axis_1e-16_ohm_m2": 25.9, "resistivity_times_mean_free_path_along_worst_axis_1e-16_ohm_m2": 44.5}, "ground_state": {"method": "r²SCAN", "program": "dft", "energy_above_hull_meV_per_atom": 0, "magnetic_order": "none"}, "notes_on_the_results": {"notes": ["The plasma frequency is 3.29 eV in the ab plane and 2.32 along c, with a root mean square of 3.00. On their own k-mesh, these sums have 0.26 states per eV and atom at the Fermi level.", "The resistivity times λ is 25.9 × 10⁻¹⁶ Ω m² in the ab plane and 44.5 along c, with a harmonic mean of 30.1."]}, "run_times": {"this_property": ["r²SCAN single point with band energies (8 atoms, 324 k-points, bands at 69 k-points): 21 s on 4 vCPUs (AMD EPYC).", "r²SCAN single point with band energies, 9 runs (8 atoms, 324 k-points): from 14 s (bands at 184 k-points) to 40 s (bands at 1,664 k-points) on 16 vCPUs (AMD EPYC), summing to 3.8 min.", "BoltzTraP2, band interpolation and Boltzmann transport, 4 runs (8 atoms): from 7 s (8 bands, 184 irreducible k-points) to 13 s (7 bands, 1,176 irreducible k-points) on 4 vCPUs (AMD EPYC), summing to 35 s.", "BoltzTraP2, band interpolation and Boltzmann transport (8 atoms, 8 bands, 3,328 irreducible k-points): 47 s on 32 vCPUs (AMD EPYC).", "Together these used 89 vCPU-minutes."]}}